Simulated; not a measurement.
{"formula": "ZnGeAs2", "space_group": "R3m", "property": "surface energy and work function", "of": {"face": "(0 0 0 1)", "terminations": ["Zn, with As at 0.56 Å beneath it as cut", "As, with Ge at 1.03 Å beneath it as cut"]}, "method": {"name": "r²SCAN on a slab", "program": "dft", "known_error": "In our r²SCAN tests, work functions were 0.2 eV too low on average and up to 0.7 (37 faces of 16 crystals), and five elements' mean surface energies within 21% of measurement; compounds' are untested."}, "notes": ["The surface stress is rough: in our test on one face of a metal, it went from 0.8 to 1.9 N/m with the mesh and the thickness.", "The cut breaks 7.1 Zn–As (2.54 Å) bonds per nm², for the two new faces together.", "The slab's two sides differ, so its energy and stress are their means, and any pair of numbers is in the order of the terminations.", "The slab is bare and stoichiometric. A learned potential (PET-OMat) chose its cut and starting positions, from which r²SCAN relaxed it, with its middle held. A reconstruction may have been missed, and no other thickness was tried."], "caution": "Some of these results are doubtful; see the notes after them.", "structure": {"cell": {"a": 4.02, "c": 19.518}, "sites": [["Zn", "3a", 0, 0, 0], ["Ge", "3a", 0, 0, 0.4839], ["As", "3a", 0, 0, 0.362], ["As", "3a", 0, 0, 0.8699]], "relaxed_in": "r²SCAN", "starting_structure": "a calculated one from the Materials Project", "slab": {"atoms": 8, "thickness_A": 13.0, "surface_cell": {"a": 4.02, "b": 4.02, "gamma": 120.0}}}, "values": {"mean_surface_energy_J_per_m2": 0.4, "work_function_eV": [3.37, 5.31], "mean_tensile_surface_stress_averaged_over_directions_N_per_m": 0.1, "outer_atoms_move_out_from_slab_middle_A": [{"Zn": -0.35}, {"As": 0.07}]}, "ground_state": {"method": "r²SCAN", "program": "dft", "energy_above_hull_meV_per_atom": 72, "magnetic_order": "none"}, "notes_on_the_results": {"notes": ["The atoms of so soft a crystal can stay where the learned potential left them, with forces under the limit, so the outer atoms' moves are unsure.", "The remaining notes are on the crystal's structure and ground state.", "The crystal lies 72 meV per atom above another structure of this formula, a measured one (COD 2310650) in space group I-42d."]}, "run_times": {"this_property": ["The learned potential PET-OMat, first guess at the structure, which DFT may not use (4 atoms): 14 s on 4 vCPUs (Intel Xeon).", "The learned potential PET-OMat, screening and relaxations of candidate slabs, 3 runs (at most 112 atoms): from 38 s (1 face) to 3.1 min (12 faces) on 16 vCPUs, summing to 4.3 min.", "r²SCAN relaxation in a fixed cell (8 atoms, 81 k-points, cell with vacuum, 5 steps): 26 s on 4 vCPUs (Intel Xeon).", "r²SCAN relaxation in a fixed cell, 4 runs (cell with vacuum): from 60 s (20 atoms, 81 k-points, 6 steps) to 3.9 min (40 atoms, 30 k-points, 7 steps) on 16 vCPUs (Intel Xeon), summing to 9.6 min.", "r²SCAN single point, 4 runs: from 24 s (8 atoms, 196 k-points, cell with vacuum) to 1.9 min (4 atoms, 2,240 k-points) on 4 vCPUs (Intel Xeon), summing to 5.0 min.", "r²SCAN single point, 6 runs: from 42 s (8 atoms, 1,120 k-points) to 4.5 min (40 atoms, 56 k-points, cell with vacuum) on 16 vCPUs (Intel Xeon), summing to 13 min.", "Together these used 7.6 vCPU-hours.", "These runs were for 5 cuts of its faces together."]}}